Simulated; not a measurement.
{"formula": "K2B4O7", "space_group": "P-1", "property": "relaxed structure and ground state", "method": {"name": "r²SCAN", "program": "ABINIT 10.8.3", "in_general": "The crystal is relaxed with density functional theory in ABINIT, a plane-wave PAW code, using r²SCAN, a meta-GGA functional, with spin. DFT starts from a learned potential's guess (PET-MAD or PET-OMat) where that lies near the starting structure, and from the starting structure too where the guess goes far. A few collinear magnetic orders are tried wherever a moment survives, and the relaxation keeps the starting symmetry unless such an order lowers it. All this is at 0 K, for perfectly ordered crystals, without zero-point energy, spin–orbit coupling, a Hubbard U or long-range dispersion forces. ABINIT's PAW files are the JTH set, which was made with PBE.", "caveats": ["With this program's PAW files, the formation energies of some oxides, nitrides and fluorides lay 0.04 to 0.07 eV per atom from another program's in tests."]}, "structure": {"cell": {"a": 6.505, "b": 9.609, "c": 10.41, "alpha": 89.38, "beta": 77.35, "gamma": 78.81}, "sites": [["K", "2i", 0.1293, 0.1255, 0.0414], ["K", "2i", 0.1634, 0.522, 0.1269], ["K", "2i", 0.2476, 1.0029, 0.4057], ["K", "2i", 0.2899, 0.6268, 0.5028], ["B", "2i", 0.0489, 0.1537, 0.7313], ["B", "2i", 0.1684, 0.3004, 0.5459], ["B", "2i", 0.3092, 0.9106, 0.7297], ["B", "2i", 0.3136, 0.3128, 0.7483], ["B", "2i", 0.3674, 0.8083, 0.1577], ["B", "2i", 0.3753, 0.5557, 0.8123], ["B", "2i", 0.3841, 0.2983, 0.3148], ["B", "2i", 0.4434, 0.7774, 0.9059], ["O", "2i", 0.0125, 0.2289, 0.609], ["O", "2i", 0.1527, 0.8692, 0.1825], ["O", "2i", 0.1547, 0.2314, 0.8043], ["O", "2i", 0.1755, 0.0114, 0.6774], ["O", "2i", 0.1809, 0.3208, 0.4134], ["O", "2i", 0.2687, 0.4456, 0.8307], ["O", "2i", 0.3003, 0.9017, 0.862], ["O", "2i", 0.3005, 0.3512, 0.6103], ["O", "2i", 0.3287, 0.655, 0.9136], ["O", "2i", 0.3519, 0.2553, 0.19], ["O", "2i", 0.4558, 0.8153, 0.6396], ["O", "2i", 0.4608, 0.763, 0.2608], ["O", "2i", 0.4734, 0.4321, 0.3007], ["O", "2i", 0.4882, 0.8023, 0.0325]], "relaxed_in": "r²SCAN", "starting_structure": "a measured one from the Crystallography Open Database", "before_relaxation": {"space_group": "P-1", "cell": {"a": 6.484, "b": 9.604, "c": 10.413, "alpha": 89.28, "beta": 77.25, "gamma": 78.75}, "sites": [["K", "2i", 0.1306, 0.1249, 0.0414], ["K", "2i", 0.1639, 0.52, 0.1255], ["K", "2i", 0.2508, 0.9988, 0.4071], ["K", "2i", 0.2876, 0.6257, 0.5026], ["B", "2i", 0.0498, 0.1547, 0.7321], ["B", "2i", 0.1685, 0.3, 0.5461], ["B", "2i", 0.3088, 0.9112, 0.7296], ["B", "2i", 0.3134, 0.3137, 0.7492], ["B", "2i", 0.3668, 0.8075, 0.1562], ["B", "2i", 0.3747, 0.5566, 0.8119], ["B", "2i", 0.3839, 0.2978, 0.3157], ["B", "2i", 0.4431, 0.7772, 0.9055], ["O", "2i", 0.0119, 0.23, 0.6102], ["O", "2i", 0.1519, 0.8687, 0.181], ["O", "2i", 0.1553, 0.2313, 0.8057], ["O", "2i", 0.1762, 0.0121, 0.6775], ["O", "2i", 0.1803, 0.3206, 0.4147], ["O", "2i", 0.2669, 0.4467, 0.8306], ["O", "2i", 0.2982, 0.9015, 0.8621], ["O", "2i", 0.3034, 0.3501, 0.6101], ["O", "2i", 0.329, 0.6545, 0.9134], ["O", "2i", 0.351, 0.2554, 0.1907], ["O", "2i", 0.4554, 0.8167, 0.639], ["O", "2i", 0.4593, 0.7619, 0.2593], ["O", "2i", 0.4749, 0.431, 0.3019], ["O", "2i", 0.4884, 0.8023, 0.0314]]}}, "values": {"volume_Å3_per_atom": 11.97, "density_g_per_cm3": 2.49, "formation_energy_eV_per_atom": -2.559, "band_gap_eV": 5.51, "least_direct_gap_eV": 5.55, "magnetic_order": "none"}, "measured": ["Measured at an unlisted temperature: a = 6.484 Å, b = 9.604 Å, c = 10.413 Å, α = 89.28°, β = 77.25° and γ = 78.75° (Krogh-Moe, Acta Crystallographica B 28, 3089, 1972; COD 2107366). The relaxed volume is 0.4% larger. In the measured cell, the relaxed fractional coordinates put every atom within 0.05 Å of its measured place."], "notes_on_the_results": {"notes": ["Relaxed K₂B₄O₇: space group P-1, 52 atoms in the primitive cell, 11.97 Å³ per atom, 2.49 g/cm³", "Neighbours: K1 has 8 O (6 at 2.64 to 2.85 and 2 at 3.24 to 3.26 Å) [2 more O at 3.49 to 3.55 Å]. K2 has 8 O at 2.67 to 3.38 Å [2 more O at 3.51 to 3.55 Å]. K3 has 10 O at 2.73 to 3.38 Å [1 more O at 3.64 Å]. K4 has 8 O at 2.66 to 2.94 Å [1 more O at 3.34 Å]. B1, B4, B7 and B8 have 4 O at 1.43 to 1.51 Å. B2, B3, B5 and B6 have 3 O at 1.36 to 1.38 Å. O1 and O9 have 2 B at 1.37 to 1.50 Å (117 to 121° apart) and 3 K (1 at 2.66 to 2.67 and 2 at 2.99 to 3.35 Å). O2 and O11 have 2 B at 1.37 to 1.51 Å (120 to 138° apart) and 3 K (2 at 2.81 to 2.90 and 1 at 3.26 to 3.38 Å). O3, O4, O5, O7, O8 and O12 have 2 B at 1.36 to 1.50 Å (117 to 131° apart) and 2 K at 2.64 to 3.09 Å. O6 has 2 B at 1.36 and 1.49 Å (128° apart) and 2 K at 2.70 and 3.07 Å. O10 has 2 B at 1.44 and 1.46 Å (110° apart) and 3 K (1 at 2.76, 1 at 2.79 and 1 at 3.35 Å). O13 has 2 B at 1.38 and 1.50 Å (117° apart) and 3 K (1 at 2.73, 1 at 2.81 and 1 at 3.00 Å). O14 has 2 B at 1.36 and 1.44 Å (133° apart) and 1 K at 2.66 Å. The shortest K–B distance is 3.07 Å and K–K 3.28 Å.", "Formation energy: −2.559 eV per atom, from bcc K (space group Im-3m), α-rhombohedral B (space group R-3m) and O₂ molecules.", "Magnetism: no moments survive from a start with parallel spins.", "Band gap (r²SCAN): 5.51 eV, indirect, from a point near k = (0.46, 0.38, 0.25) to Γ. The least direct gap is 5.55 eV, at Γ. Here k is in the reciprocal axes of the conventional cell."]}, "run_times": {"this_calculation": ["The learned potential PET-MAD, first guess at the structure, which DFT may not use (52 atoms): 28 s on 4 vCPUs (Intel Xeon).", "ABINIT, r²SCAN single point, 2 runs (52 atoms): 19 min (12 k-points, spin-polarised, light settings) and 21 min (40 k-points) on 16 vCPUs (AMD EPYC).", "The learned potential PET-OMat, finite-difference Hessian to precondition DFT's relaxation (52 atoms): 38 s on 4 vCPUs (AMD EPYC).", "ABINIT, r²SCAN relaxation (52 atoms, 12 k-points, 5 steps): 91 min on 16 vCPUs (AMD EPYC).", "ABINIT, r²SCAN single point with band energies (52 atoms, 18 k-points, bands at 97 k-points): 35 min on 16 vCPUs (AMD EPYC).", "Together these used 44 vCPU-hours."]}}